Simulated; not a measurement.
{"formula": "Ba3CrO6", "space_group": "Cmc2_1", "property": "Seebeck coefficient against doping and temperature", "of": {"carriers": "electrons"}, "method": {"name": "Boltzmann equation at a constant relaxation time, on HSE06's bands with spin–orbit coupling, as our own script fitted them to its levels and r²SCAN's", "program": "The DFT code and BoltzTraP2 26.3.1", "known_error": "In our tests on 16 doped crystals with gaps under 1 eV in r²SCAN, it missed 66 measured coefficients by 20 μV/K in the median, and nine in ten by under 70."}, "notes": ["BoltzTraP2 interpolated the bands from 57 k-points that symmetry leaves distinct, and misses further points near the edges by about 2 meV.", "Each mass is that of one parabolic band with as many electrons and the same conductivity or Seebeck coefficient.", "While one sign of carrier conducts, the coefficient depends on how the relaxation time changes with energy, and not on its length. The second set of values has scattering in proportion to the density of states, which in doped crystals missed measurements by more, nearly always falling short, and sometimes had the wrong sign.", "Doping only moves the Fermi level in the static crystal's bands, which is crude at 10²¹ per cm³. Phonon drag and polarons are left out, and whether the crystal can be so doped or so heated isn't calculated."], "caution": "Some of these results are doubtful; see the notes after them.", "values": {"net_doping_per_cm3": [1e+18, 1e+19, 1e+20, 1e+21], "seebeck_coefficient_microvolt_per_K": {"300 K": [-762, -564, -366, -172], "600 K": [-810, -612, -413, -213], "900 K": [-819, -628, -429, -228]}, "seebeck_coefficient_with_scattering_by_density_of_states_microvolt_per_K": {"300 K": [-701, -503, -306, -118], "600 K": [-780, -582, -383, -185], "900 K": [-756, -609, -411, -210]}, "seebeck_coefficient_by_axis_microvolt_per_K": {"a": {"300 K": [-781, -582, -384, -188], "600 K": [-817, -619, -420, -218], "900 K": [-829, -631, -432, -230]}, "b": {"300 K": [-745, -547, -349, -154], "600 K": [-800, -602, -403, -203], "900 K": [-820, -622, -423, -222]}, "c": {"300 K": [-766, -567, -370, -176], "600 K": [-817, -619, -420, -220], "900 K": [-794, -634, -435, -234]}}, "conductivity_over_relaxation_time_1e18_per_ohm_m_s": {"300 K": [0.002, 0.02, 0.2, 1.7], "600 K": [0.00096, 0.0096, 0.095, 0.87], "900 K": [0.00062, 0.0061, 0.061, 0.57]}, "conductivity_over_relaxation_time_by_axis_1e18_per_ohm_m_s": {"a": {"300 K": [0.0023, 0.023, 0.23, 2.0], "600 K": [0.0012, 0.012, 0.12, 1.1], "900 K": [0.0008, 0.008, 0.079, 0.74]}, "b": {"300 K": [0.0026, 0.026, 0.26, 2.1], "600 K": [0.0011, 0.011, 0.11, 1.0], "900 K": [0.0007, 0.007, 0.069, 0.64]}, "c": {"300 K": [0.001, 0.01, 0.1, 0.87], "600 K": [0.00053, 0.0053, 0.052, 0.48], "900 K": [0.00035, 0.0035, 0.034, 0.32]}}, "undoped_seebeck_coefficient_microvolt_per_K": {"900 K": 912}, "undoped_seebeck_coefficient_with_scattering_by_density_of_states_microvolt_per_K": {"900 K": 1070}, "undoped_seebeck_coefficient_by_axis_microvolt_per_K": {"a": {"900 K": -1036}, "b": {"900 K": -1089}, "c": {"900 K": 1054}}, "undoped_conductivity_over_relaxation_time_1e18_per_ohm_m_s": {"900 K": 0.00014}, "undoped_conductivity_over_relaxation_time_by_axis_1e18_per_ohm_m_s": {"a": {"900 K": 1.5e-05}, "b": {"900 K": 1.2e-05}, "c": {"900 K": 0.00038}}, "undoped_carriers_of_each_sign_per_cm3": {"900 K": 1.7e+16}, "fermi_level_above_the_conduction_band_bottom_eV": {"300 K": [-0.18, -0.12, -0.06, 0.0], "600 K": [-0.42, -0.3, -0.18, -0.06], "900 K": [-0.67, -0.49, -0.31, -0.13]}, "conductivity_mass_in_electron_masses": {"300 K": [14, 14, 14, 17], "600 K": [29, 29, 30, 32], "900 K": [46, 46, 46, 50]}, "seebeck_mass_in_electron_masses": {"300 K": [8.0, 8.0, 8.0, 7.5], "600 K": [5.8, 5.8, 5.8, 5.4], "900 K": [4.4, 4.4, 4.4, 4.0]}, "highest_power_factor_over_relaxation_time_1e10_W_per_m_K2_s": {"300 K": 5.0, "600 K": 3.9, "900 K": 2.9}, "doping_at_that_power_factor_per_cm3": {"300 K": 8e+20, "600 K": 1e+21, "900 K": 1e+21}, "seebeck_coefficient_at_that_power_factor_microvolt_per_K": {"300 K": -191, "600 K": -213, "900 K": -228}, "gap_of_these_bands_eV": 1.86}, "structure": {"cell": {"a": 10.083, "b": 12.743, "c": 6.285}, "sites": [["Ba", "4a", 0, 0.0964, 0], ["Ba", "8b", 0.206, 0.4017, 0.0157], ["Cr", "4a", 0, 0.3142, 0.5646], ["O", "4a", 0, 0.3038, 0.3037], ["O", "4a", 0, 0.4385, 0.6426], ["O", "8b", 0.1315, 0.2579, 0.6694], ["O", "8b", 0.1624, 0.0046, 0.2599]], "relaxed_in": "r²SCAN", "starting_structure": "a calculated one from the Alexandria database"}, "ground_state": {"method": "r²SCAN", "program": "dft", "energy_above_hull_meV_per_atom": 18, "magnetic_order": "none"}, "notes_on_the_results": {"notes": ["The electrons are so heavy that they may hop rather than move in bands, which the calculation assumes.", "The bands are r²SCAN's, corrected by a fit to HSE06's own levels at 35 k-points. Near the edges the fit misses a point that is left out of it by about 2 meV, on average.", "The bands have a gap of 1.86 eV, against a gap of 0.95 eV in r²SCAN with spin–orbit coupling.", "Within 0.3 eV of their bottom, the conduction bands have minima at Γ (one valley), at a point near k = (0.33, 0, 0.5) (2 valleys, 0.04 eV higher) and at the zone-boundary point k = (0, 0, 0.5) (one valley, shared by 3 bands of one spin, 0.10 eV higher). Here k is in the reciprocal axes of the conventional cell. Valleys with a barrier of under 15 meV between them count as one. Where the coupling parts the spins, a valley that is named for a point may lie beside it.", "At 900 K and light doping, the undoped crystal's own electrons and holes shrink the second set's values, which then hang on the gap.", "The undoped values hang on the gap, and the coefficient above all on the assumption that electrons and holes have the same relaxation time. At 900 K they hold only for a perfect crystal, since a real one's defects can outnumber so few carriers. At 900 K the coefficient can be tens of μV/K off, since the sums count no state over 18 kT from the Fermi level. At 300 and 600 K the gap is too wide for the sums to give them.", "The values without an axis are for grains of all orientations side by side. It can conduct under 5% as well along a and along b as it does at best, so the coefficient there is of little use.", "The highest power factor is sought among the dopings of 10¹⁷ to 10²¹ per cm³ that give the coefficient the carriers' own sign, and leave the Fermi level within 0.5 eV of the gap. At 600 and 900 K it is still rising at one of those limits.", "The remaining notes are on the crystal's structure and ground state.", "At its size, the gap in r²SCAN is typically 20 to 40% too narrow, by our tests, and can be under half the real one."]}, "run_times": {"this_property": ["r²SCAN+SOC single point with band energies, 4 runs (20 atoms, 54 k-points): from 29 s (bands at 4 k-points) to 93 s (bands at 73 k-points) on 16 vCPUs, summing to 4.1 min.", "Gaussian-process model of a hybrid's correction to the bands, 3 runs: 1 to 2 s each on 4 vCPUs (Intel Xeon), summing to 4 s.", "HSE06+SOC single point with band energies, 2 runs (20 atoms, 8 k-points, light settings): 2.1 min (bands at 12 k-points) and 3.0 min (bands at 18 k-points) on 32 vCPUs (AMD EPYC).", "BoltzTraP2, band interpolation and Boltzmann transport (20 atoms, 32 bands, 57 irreducible k-points): 5 s on 4 vCPUs (Intel Xeon).", "BoltzTraP2, band interpolation and search for valleys (20 atoms, 32 bands, 57 irreducible k-points): 3 s on 4 vCPUs (Intel Xeon).", "Together these used 3.9 vCPU-hours."]}}